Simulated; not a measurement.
{"formula": "Ag3Sn4Se8", "space_group": "C2/m", "property": "Mössbauer parameters", "of": {"nucleus": "119Sn"}, "method": {"name": "r²SCAN+rVV10", "program": "dft", "known_error": "In our tests its isomer shifts missed 27 measured ones by 0.12 mm/s on average, and its splittings were typically a quarter off, and too large for tin(II)."}, "notes": ["The parameters are for atoms at rest. Velocities are for the γ ray of 23.87 keV. The splitting has the sign of eQVzz, for the excited level's tabulated quadrupole moment Q of −132 mb (Stone, IAEA, INDC(NDS)-0833, 2021). A site's number counts its element's sites in the structure's order.", "The isomer shift is against CaSnO₃ or SnO₂, from the density at the nucleus by a straight line that is fitted to the measured shifts of 27 sites. How well it ranks similar crystals hasn't been tested.", "Spin–orbit coupling is left out, which can move the gradients at and beside Sn. In our tests it moved some heavy elements' by next to nothing, and Bi's in Bi₂Se₃ by over half.", "Where the asymmetry is near 1, the signs and Vzz's axis say little."], "structure": {"cell": {"a": 11.267, "b": 11.316, "c": 7.931, "beta": 134.72}, "sites": [["Ag", "2a", 0, 0, 0], ["Ag", "4e", 0.25, 0.25, 0], ["Sn", "2b", 0, 0.5, 0], ["Sn", "2d", 0, 0.5, 0.5], ["Sn", "4f", 0.25, 0.25, 0.5], ["Se", "4g", 0, 0.2483, 0], ["Se", "4h", 0, 0.2565, 0.5], ["Se", "4i", 0.2471, 0, 0.4938], ["Se", "4i", 0.2597, 0, 0.0227]], "relaxed_in": "r²SCAN+rVV10", "starting_structure": "a calculated one from the Alexandria database"}, "values": {"sites": {"Sn1": {"isomer_shift_mm_per_s": 2.7, "quadrupole_splitting_mm_per_s": 0.21, "Vzz_1e21_V_per_m2": -2.3, "asymmetry": 0.87, "Vzz_axis": "at 14° to its shortest bond (to Se)"}, "Sn2": {"isomer_shift_mm_per_s": 1.61, "quadrupole_splitting_mm_per_s": 0.75, "Vzz_1e21_V_per_m2": 7.87, "asymmetry": 0.99}, "Sn3": {"isomer_shift_mm_per_s": 2.97, "quadrupole_splitting_mm_per_s": -0.23, "Vzz_1e21_V_per_m2": 2.71, "asymmetry": 0.42, "Vzz_axis": "at 71° to its shortest bond (to Se)"}}, "mean_isomer_shift_mm_per_s": 2.56}, "ground_state": {"method": "r²SCAN+rVV10", "program": "dft", "energy_above_hull_meV_per_atom": 39, "magnetic_order": "none"}, "notes_on_the_results": {"notes": ["At Sn1, a coarser mesh of k-points changes the quadrupole splitting by 0.01 mm/s.", "At Sn2 the asymmetry is so near 1 that the quadrupole splitting and Vzz have no sign.", "At Sn3, a coarser mesh of k-points changes the quadrupole splitting by 0.03 mm/s.", "By Löwdin's projections, Sn1's valence shell holds 1.62 s and 1.90 p electrons, of which the p orbital along the axis of Vzz holds 0.65 electrons, and the two across it 0.63 each on average; Sn2's valence shell holds 1.33 s and 2.04 p electrons, of which the p orbital along the axis of Vzz holds 0.65 electrons, and the two across it 0.69 each on average; Sn3's valence shell holds 1.66 s and 1.90 p electrons, of which the p orbital along the axis of Vzz holds 0.62 electrons, and the two across it 0.64 each on average. These counts move charge from anions to cations, so they compare only between sites with like neighbours, and to about 0.03 electron. In our tests an imbalance of under 0.2 electron followed the gradient poorly. In a few test crystals an s electron was worth about +3.6 mm/s of shift, and a p electron −0.4."]}, "run_times": {"this_property": ["r²SCAN+rVV10 single point with electric field gradients, 2 runs (15 atoms): 35 s (288 k-points) and 58 s (8×8×8 k-mesh) on 16 vCPUs (Intel Xeon).", "r²SCAN+rVV10 single point (15 atoms, 288 k-points): 83 s on 16 vCPUs (Intel Xeon).", "Together these used 47 vCPU-minutes."]}}